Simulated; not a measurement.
{"material": "amorphous Hf₅₇Ti₂₄Al₁₁Si₈ oxide", "nominal_atomic_percent": {"Al": 3.74, "Hf": 19.35, "O": 66.04, "Si": 2.72, "Ti": 8.15}, "how_its_cells_were_made": "The learned potential PET-MAD-S 1.6 cooled 6 melts of about 100 atoms (starting temperature 4000 to 4500 K) at 89 to 99 K/ps, with its pressure corrected to DFT's, to 45% of their starting temperature, and then to 300 K in a few ps. VASP, in r²SCAN+rVV10 without spin, then relaxed each glass's atoms and volume at 0 K. Springs kept the hot anions from pairing. So fast a quench leaves more disorder than a real glass has, and the composition may really crystallise or unmix.", "cell": "Number 3 of 6. One cell's values scatter about the glass's.", "atoms_in_the_cell": {"Al": 4, "Hf": 19, "O": 66, "Si": 3, "Ti": 8}, "structure": {"method": "A learned potential's quench, last relaxed in r²SCAN+rVV10 by our DFT code.", "cubic_cell_side_angstrom": 10.679, "positions_angstrom": {"Al": [[3.28, 6.43, 7.27], [6.91, 2.38, 0.93], [9.73, 3.89, 8.34], [1.6, 8.32, 5.61]], "Hf": [[5.18, 4.16, 9.77], [1.98, 6.39, 10.12], [5.52, 0.99, 8.95], [0.39, 1.31, 8.78], [2.55, 0.55, 3.31], [4.85, 3.64, 3.46], [2.51, 10.62, 0.12], [8.83, 7.85, 5.65], [4.68, 8.18, 10.13], [2.07, 3.18, 0.53], [7.91, 10.01, 0.8], [2.51, 3.48, 7.82], [10.47, 8.77, 8.53], [5.69, 3.64, 6.71], [5.72, 9.17, 6.71], [8.23, 0.7, 7.04], [5.6, 8.83, 3.06], [6.55, 1.01, 4.09], [2.56, 8.15, 2.27]], "O": [[3.86, 9.91, 2.44], [6.94, 4.13, 0.41], [2.68, 8.38, 0.17], [6.38, 4.61, 8.29], [6.55, 8.84, 10.65], [3.02, 4.38, 9.7], [4.74, 7.67, 1.53], [0.8, 3.41, 2.47], [0.96, 10.18, 9.57], [1.96, 9.4, 6.94], [1.59, 9.06, 4.02], [7.77, 6.5, 10.26], [9.58, 9.08, 4.3], [0.2, 1.93, 0.25], [2.4, 6.76, 5.74], [4.96, 6.02, 10.57], [9.82, 4.97, 6.93], [8.58, 2.43, 1.82], [0.1, 7.59, 6.29], [3.87, 7.7, 3.8], [5.77, 4.84, 4.99], [3.34, 5.03, 4.02], [3.95, 4.81, 6.91], [3.03, 0.38, 5.19], [5.39, 2.35, 5.03], [1.69, 5.56, 7.81], [7.61, 9.36, 6.06], [5.52, 10.06, 4.77], [9.3, 2.19, 8.04], [6.76, 10.43, 2.47], [6.26, 7.38, 4.42], [1.44, 9.91, 1.78], [0.56, 7.25, 2.13], [2.39, 1.76, 9.72], [0.87, 4.97, 0.56], [8.86, 5.44, 1.73], [1.92, 1.37, 7.32], [6.09, 2.34, 2.53], [4.35, 10.24, 10.0], [8.75, 7.78, 7.78], [7.34, 0.94, 10.55], [10.02, 10.54, 7.56], [4.04, 4.12, 1.43], [8.15, 1.24, 5.14], [6.82, 10.28, 8.17], [9.58, 10.62, 1.79], [3.08, 2.55, 3.72], [4.41, 2.69, 8.13], [0.56, 5.36, 4.12], [7.48, 7.94, 2.29], [5.38, 2.31, 10.5], [9.23, 4.39, 9.88], [1.55, 3.81, 5.91], [4.63, 7.43, 6.42], [8.63, 6.3, 4.42], [2.83, 6.22, 1.52], [9.01, 9.15, 9.93], [2.7, 1.5, 1.48], [0.71, 3.35, 8.69], [3.39, 7.19, 8.82], [6.69, 1.98, 7.48], [5.65, 5.53, 2.58], [4.31, 10.59, 7.39], [0.47, 0.9, 3.53], [0.4, 7.23, 9.54], [5.93, 7.92, 8.43]], "Si": [[8.25, 5.1, 0.2], [4.45, 5.85, 1.45], [2.79, 0.12, 6.73]], "Ti": [[7.6, 7.96, 9.25], [10.64, 9.84, 3.1], [10.21, 1.87, 1.93], [4.55, 6.4, 4.87], [1.87, 3.94, 4.1], [0.64, 5.56, 6.2], [7.4, 6.41, 3.12], [0.09, 5.55, 2.19]]}}, "density": {"method": "The volume that VASP's r²SCAN+rVV10 gave after the learned potential's quench.", "known_error": "It was 4% from the measured density (root mean square) in 45 oxide glasses and dense films.", "g_per_cm3": 6.85}, "thermal_conductivity": {"method": "Calculated by the harmonic theory of Allen and Feldman, in r²SCAN+rVV10 without spin, by our plane-wave PAW DFT code. That relaxed the cell's atoms again at its volume, to 0.003 eV/Å, and found its force constants by perturbation theory, at 500 eV and Γ. They were interpolated to 4×4×4 wavevectors, with the long-ranged forces of the Born charges. A mode's diffusivity sums its couplings to the others by the heat flux, and we gave that sum's delta function a Gaussian's standard deviation of 1.3 meV, which is four spacings of the lower half of the modes. The modes have Bose–Einstein statistics, and the structure is frozen at every temperature. Anharmonicity, the long free paths of sound waves, any electrons' heat and a film's interfaces are left out.", "known_error": "It usually reads low, and it failed its check on films. For about 55 bulk oxide glasses at room temperature, it gave a median 0.8 of the measured value, and 0.65 to 1.1 for eight in ten. About a quarter of those were measured as diffusivities, which we multiplied by our own heat capacities. For 19 oxide and nitride films the median was 0.8 too, but that range was 0.5 to 1.6, and it predicted the changes between one laboratory's films no better than assuming none. In–Zn and In–Ga–Zn oxides read 0.45 to 0.75, and no oxide of Hf or Zr could be checked. Other temperatures are nearly unchecked, and the cold values can be much lower still, as Si₃N₄'s was at 100 K.", "at_300_k_w_per_m_k": 0.792, "along_x_y_and_z_at_300_k_w_per_m_k": [0.732, 0.841, 0.805], "by_temperature_w_per_m_k": {"100 K": 0.359, "150 K": 0.511, "200 K": 0.633, "250 K": 0.724, "300 K": 0.792, "400 K": 0.881, "500 K": 0.931, "600 K": 0.962}}, "dielectric_response": {"method": "Perturbation theory in r²SCAN+rVV10 by our DFT code, on a shifted 2×2×2 mesh, with the ions' part from the harmonic modes at Γ. One soft mode can dominate that part in a cell.", "known_error": "These weren't themselves checked against measurements. In 356 oxide cells both constants were a median 2% above those of a method in VASP, whose static constant erred by about 25% against measured oxides. That one was 1.6 to 1.8 times too high for five of nine films with much La or Zr, and only 0.4 to 0.6 of the four highest measured constants, those of Nb₂O₅, SrTa₂O₆, LaLuO₃ and a bismuth borate.", "electronic_dielectric_constant": 4.12, "static_dielectric_constant": 16.5, "mean_born_charges_e": {"Al": 3.03, "Hf": 4.9, "O": -2.31, "Si": 3.74, "Ti": 4.53}}, "run_times": ["r²SCAN+rVV10 relaxation, perturbation theory with a field and Allen–Feldman sums in our DFT code (100 atoms): 800 s on 16 vCPUs (AMD EPYC)."]}